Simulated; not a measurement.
{"formula": "MgGa2Se2S2", "space_group": "R-3m", "property": "point defect", "of": {"defect": "interstitial H"}, "method": {"name": "HSE06 supercell at one k-point, with the atoms held where r²SCAN+rVV10 left them after a search in PBEsol, and corrected for its size", "program": "VASP 6.6.1, with our DFT code for the band gap and the permittivities, and pydefect 0.10.1 for the correction", "known_error": "Hydrogen's levels were 0.09 eV from measured ones on average in eight semiconductors."}, "notes": ["Charges from +1 to −1 were calculated, in a supercell of 49 atoms whose images lie 10.1 Å apart. There, at one mean-value k-point, away from Γ, VASP relaxed eleven defect structures with PBEsol, and then, with r²SCAN+rVV10, the best at each charge that the defect held. A relaxation stops, often at its first step in the second functional, once it is predicted to gain under 4 meV more in the first or 8 meV in the second, and that gain is counted. One that runs out of steps may have up to 50 meV left. The size correction (after Kumagai and Oba) uses a static permittivity of 6.6 to 10.4 by axis.", "Only its likeliest places were calculated, so a lower one may have been missed. Only the nearest neighbours are listed, so longer bonds may be left out.", "The remaining notes are on the crystal's structure and ground state.", "The gap in r²SCAN+rVV10 is typically 20 to 30% too narrow, by our tests."], "values": {"host_band_gap_eV": 2.38, "stable_charges": [1, -1], "transition_levels": [{"charges": "+1/-1", "above_valence_band_eV": 2.02, "below_conduction_band_eV": 0.36}]}, "structure": {"cell": {"a": 3.806, "c": 37.604}, "sites": [["Mg", "3a", 0, 0, 0], ["Ga", "6c", 0, 0, 0.2401], ["Se", "6c", 0, 0, 0.1227], ["S", "6c", 0, 0, 0.2982]], "relaxed_in": "r²SCAN+rVV10", "starting_structure": "a calculated one, made by putting other elements into a structure from the Materials Project or the Crystallography Open Database and relaxing it with the learned potential PET-OMat"}, "ground_state": {"method": "r²SCAN+rVV10", "program": "our DFT code", "energy_above_hull_meV_per_atom": 0, "magnetic_order": "none"}, "notes_on_the_results": {"notes": ["VASP then ran HSE06 on three of the defect's structures and on the perfect cell, with the atoms held. Those are the states that were stable in r²SCAN or might become so, and the hybrid hasn't tested any other charge. The valence-band top is the perfect cell's highest level, moved by r²SCAN's step from its k-point to the true top, and the gap of 2.4 eV is HSE06's by our DFT code.", "As the Fermi level rises through the gap, the defect's charge goes from +1 to −1. (+1/−1) lies 2.02 eV above the valence-band top and 0.36 eV below the conduction-band bottom. It takes more than one electron at once (negative U), and there the charge 0 lies 0.33 eV higher by a hydrogen-like estimate.", "Counting from the valence-band top, the study from r²SCAN+rVV10's energies, in the same gap, has (+1/−1) at 1.89 eV.", "At a charge of +1, it has 1 S at 1.38 Å. At a charge of −1, it has 2 Ga at 1.76 Å."]}, "run_times": {"this_property": ["Our DFT code, r²SCAN single point, 2 runs (7 atoms): 6 s (100 k-points) and 8 s (256 k-points) on 4 vCPUs (AMD EPYC).", "Our DFT code, r²SCAN single point with band energies, 2 runs (7 atoms, 100 k-points): 6 s (bands at 3 k-points) and 10 s (bands at 59 k-points) on 4 vCPUs (AMD EPYC).", "Our DFT code, HSE06 single point with band energies (7 atoms, 100 k-points, bands at 2 k-points): 6.7 min on 16 vCPUs (AMD EPYC).", "Our DFT code, r²SCAN single point with band energies (7 atoms, 128 k-points, bands at 4 k-points): 10 s on 4 vCPUs (Intel Xeon).", "Our DFT code, r²SCAN DFPT Γ-point phonons, permittivity and Born charges with their ground state (7 atoms, 98 k-points, further k-points of its own for the field's response): 14 s on 16 vCPUs (AMD EPYC).", "pydefect, finite-size charge corrections, 19 runs: 2 to 3 s each on 4 vCPUs (AMD EPYC), summing to 46 s.", "Its runs, timed or not, include those on the perfect crystal, and the semilocal search for the defect's structures."]}}